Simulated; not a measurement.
{"formula": "Sc8Ru2Pd", "space_group": "Imm2", "property": "Mössbauer parameters", "of": {"nucleus": "99Ru"}, "method": {"name": "r²SCAN", "program": "dft", "known_error": "In our tests its isomer shifts missed 11 measured ones by 0.06 mm/s on average, of a range of 1.9."}, "notes": ["The parameters are for atoms at rest. Velocities are for the γ ray of 89.4 keV. The coupling is eQVzz, for the excited level's tabulated quadrupole moment Q of +231 mb (Stone, IAEA, INDC(NDS)-0833, 2021).", "The isomer shift is against Ru metal, from the density at the nucleus by a straight line that is fitted to the measured shifts of 11 sites. Four of those are complex ions, which we calculated in salts of our own choice. We haven't compared this nucleus's calculated couplings with measured ones."], "values": {"sites": {"Ru": {"isomer_shift_mm_per_s": 0.19, "quadrupole_coupling_mm_per_s": 0.82, "Vzz_1e21_V_per_m2": 10.6, "asymmetry": 0.23, "Vzz_axis": "towards a neighbouring Sc"}}}, "structure": {"cell": {"a": 4.803, "b": 14.577, "c": 6.397}, "sites": [["Sc", "2a", 0, 0, 0], ["Sc", "2b", 0, 0.5, 0.2024], ["Sc", "4d", 0, 0.1587, 0.6225], ["Sc", "4d", 0, 0.2099, 0.0899], ["Sc", "4d", 0, 0.3893, 0.7703], ["Ru", "4d", 0, 0.3296, 0.393], ["Pd", "2a", 0, 0, 0.4078]], "relaxed_in": "r²SCAN", "starting_structure": "a calculated one from the Alexandria database"}, "ground_state": {"method": "r²SCAN", "program": "dft", "energy_above_hull_meV_per_atom": 30, "magnetic_order": "none"}, "notes_on_the_results": {"notes": ["By Löwdin's projections, Ru's d orbitals hold 7.62 electrons, and dxy + dx²−y² − (dxz + dyz)/2 − dz² is −0.02, with z along the axis of Vzz. These counts move charge from anions to cations, so they compare only between sites with like neighbours, and to about 0.03 electron. A positive imbalance makes Vzz more positive, but uneven p orbitals, which aren't counted, often outweigh it."]}, "run_times": {"this_property": ["r²SCAN single point with electric field gradients (11 atoms, 1,024 k-points): 26 s on 16 vCPUs (AMD EPYC).", "r²SCAN single point with electric field gradients (11 atoms, 384 k-points): 48 s on 4 vCPUs (AMD EPYC).", "r²SCAN single point (11 atoms, 384 k-points): 75 s on 4 vCPUs (AMD EPYC).", "Together these used 15 vCPU-minutes."]}}